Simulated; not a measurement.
{"formula": "Ni3Sn", "space_group": "Pm-3m", "property": "Bader charges", "method": {"name": "r²SCAN, with Bader's analysis of the density", "program": "our DFT code", "known_error": "In our tests on over 100 crystals, our DFT code's and VASP's mean charges of an element differed by 0.01 e in the median, and by about 0.3 e at most, in perchlorates, where our DFT code's match a calculation with all the electrons."}, "notes": ["A Bader charge is not an oxidation state: in a salt it's usually smaller, and in an alloy it also counts how the atoms share the space.", "Our own script averages the atoms' charges, and gives any maximum of the density on a bond between two like atoms of a non-metal or metalloid to those atoms.", "Electrons between the atoms, as in an electride, count as an atom's unless the density has a maximum there.", "The values leave out spin–orbit coupling."], "structure": {"cell": {"a": 3.688}, "sites": [["Ni", "3c", 0, 0.5, 0.5], ["Sn", "1a", 0, 0, 0]], "relaxed_in": "r²SCAN", "starting_structure": "a measured one from the Crystallography Open Database"}, "values": {"mean_charges_e": {"Ni": -0.19, "Sn": 0.58}, "mean_basin_volumes_Å3": {"Ni": 11.8, "Sn": 14.7}}, "ground_state": {"method": "r²SCAN", "program": "our DFT code", "energy_above_hull_meV_per_atom": 6, "magnetic_order": "none"}, "run_times": {"this_property": ["Our DFT code, r²SCAN single point with Bader charges (4 atoms, 4,394 k-points): 23 s on 4 vCPUs (AMD EPYC)."]}}